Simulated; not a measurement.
{"fragment": "cyclo[C(CH2)CCHCHCH]", "formula": "C6H5", "face": "ZrSi₂(021)", "about": "Part of a network of reactions for the thermal atomic layer deposition of ZrSi2 on itself. The slab was cut from the crystal at rev-vdW-DF2's lattice (a = 3.698, b = 14.789, c = 3.674 Å), and is 8.9 Å thick, with its lowest 56% of atoms held and Si outermost. In rev-vdW-DF2 it had the lowest surface energy, by only 2.8%, of 36 endings of 9 low-index faces that aren't polar, each in its smallest cell, at chemical potentials midway between those of the film's equilibria with its two neighbouring solids. In rev-vdW-DF2's tests of this slab with Cl, CO and an adatom, a finer k-mesh than the energies' moved an energy of adsorption by up to 0.02 eV (1.3%), a wider cell (where the site was the same) by 0.03 eV (2.3%), and more held layers by 0.10 eV (7.1%), where the percentages are of those energies' mean size. By rev-vdW-DF2's static energies this ending would take up more Si even at the film's Si-poor limit, so a lone fragment here binds to a face that would probably be partly covered.", "method": "Plane-wave PAW DFT. rev-vdW-DF2 made the structures and vibrations, from starts that learned potentials proposed, and r²SCAN+rVV10, optB88-vdW and RPBE are single points on those structures. optB88-vdW is close kin to rev-vdW-DF2, so their agreement shows little, and RPBE has no dispersion, so it binds large fragments too weakly. A star marks what is adsorbed. Each fragment is alone in its cell on a clean face, where a film that grows is crowded and rough. Energies are electronic, with no zero-point energy unless they say so. The slab is Zr18Si36, with its lowest 30 atoms held, in a cell of 0.92 nm² by 25 Å, with a dipole correction. Its k-mesh is 2×2 shifted for structures and 3×3 for energies, which are extrapolated from a Gaussian smearing of 0.2 eV. Each energy had a search for lower electronic states. rev-vdW-DF2's also tested for a magnet, and the other methods have spin only where it found one. Free molecules and solids were relaxed in rev-vdW-DF2 too, in cells and meshes of their own, and each method has one cutoff for them and the slab. Atoms count as bonded within 1.22 times the sum of their covalent radii plus 0.1 Å, and hollows of different stacking aren't told apart. Wavenumbers are with the slab held still, so by the reduced mass the stretch of a bond to one of its atoms is too low, by up to about half where that atom is much the lighter.", "search": "The learned potential PET-MAD relaxed 112 starts, which were made by docking it at random sites. It then tried 96 changes to the lowest. Another learned potential relaxed 144 more starts. DFT relaxed 2 of the proposed structures.", "known_errors": ["Against 9 binding energies of H, O and small molecules on Ru, Rh and Ir, derived from measurements, the mean absolute error was 0.33 eV (29% of the mean size) in rev-vdW-DF2, 0.49 (43%) in r²SCAN+rVV10, 0.33 (29%) in optB88-vdW and 0.29 (25%) in RPBE. In rev-vdW-DF2, all of them were too strong. RPBE's error is mostly that of NH₃ and two alkanes, which it binds too weakly or not at all. In rev-vdW-DF2, 7 differences between them of over 0.2 eV (0.61 on average) were 25% off, and 100% had the right sign. So rev-vdW-DF2 missed our pass mark (0.2 eV and 25%, with differences under 50% off and 85% right in sign). Trends between faces are barely tested. No measured case had a halogen, a precursor or a large ligand, or was on Mo or a compound.", "A random 75 early fragments were searched again, about three times as hard and from another seed. In rev-vdW-DF2 that found a state over 0.1 eV lower (3% of a mean formation energy) in 6 of them, by at most 0.8 eV. The larger ones among them had had about 50 to 65 starts on PET-MAD, where later ones have 112."], "first_starts_that_became_something_else_on_PET-MAD": {"[C]1[CH][CH][CH]2[CH2][C]12*": 1, "cyclo[C(CH2)CCHCHC]* + H*": 1, "[CH]1[CH][C]2[CH2][C]2[CH]1*": 1}, "formation_energy_eV": {"reaction": "6 CH4(g) → cyclo[C(CH2)CCHCHCH]* + 9.5 H2(g)", "rev-vdW-DF2": 5.56, "r²SCAN+rVV10": 6.4, "optB88-vdW": 5.58, "RPBE": 7.56, "range": "2.00 eV, 32% of their mean size (0.84 eV without RPBE)", "signs": "agree"}, "in_rev-vdW-DF2": {"bonded": "C to 1 Si and 1 Zr (×2); H to 1 Zr; C to 1 Zr (×4)", "bonds_to_the_slab_Å": {"C1–Si(s)": [1.98], "C1–Zr(s)": [2.79], "H2–Zr(s)": [2.36], "C4–Zr(s)": [2.55], "C5–Si(s)": [1.85], "C5–Zr(s)": [2.4], "C6–Zr(s)": [2.48], "C8–Zr(s)": [2.63], "C10–Zr(s)": [2.66]}, "own_bonds_Å": {"C1–C4": 1.52, "C4–C5": 1.45, "C5–C6": 1.44, "C6–C8": 1.41, "C4–C10": 1.43, "C8–C10": 1.41}, "bader_charge_e": -1.81, "bader_charges_e": {"C1": -0.62, "C4": -0.13, "C5": -0.84, "C6": -0.17, "C8": -0.12, "C10": -0.12}, "work_function_eV": {"clean": 4.95, "with_it": 4.1}, "d_band_centre_of_the_bonded_atoms_when_clean_eV": 1.31, "largest_move_of_a_slab_atom_Å": 0.62, "wavenumbers_cm-1": "153 184 192 256 308 329 386 548 597 631 661 675 782 822 835 881 952 1041 1052 1071 1106 1151 1214 1278 1351 1386 1407 1415 2660 2917 3108 3117 3141", "poses_and_their_eV_above_it_on_the_structures_mesh": [["C to 1 Si and 1 Zr (×2); H to 1 Zr; C to 1 Zr (×4)", 0.0], ["C to 1 Si and 1 Zr (×2); H to 1 Zr; C to 1 Zr", 0.26]], "structure_Å": "C1 0.00 0.00 1.04; H2 -1.12 0.03 1.14; H3 0.26 -0.64 1.90; C4 0.52 1.41 1.26; C5 1.80 2.01 0.97; C6 1.79 3.33 1.54; H7 2.62 4.04 1.48; C8 0.53 3.56 2.14; H9 0.22 4.46 2.67; C10 -0.24 2.38 1.98; H11 -1.23 2.22 2.40; Zr(s) -1.72 0.38 -1.12; Si(s) 0.64 -1.04 -0.53; Zr(s) 0.34 3.27 -0.46; Si(s) 2.78 1.71 -0.57"}, "run_times": ["a search for a fragment's poses with the learned potential PET-MAD (65 atoms): 649 s on 16 vCPUs (Intel Xeon).", "relaxations with a learned potential, and not DFT (65 atoms): 25 s on one shared H100.", "rev-vdW-DF2 relaxation of a slab, 3 runs (54 to 65 atoms): 18 to 126 s each on 16 vCPUs (AMD EPYC, Intel Xeon).", "rev-vdW-DF2 single point on a slab, with a search for lower electronic states, 3 runs (54 to 65 atoms): 11 to 265 s each on 16 vCPUs (AMD EPYC, Intel Xeon).", "r²SCAN+rVV10 single point on a slab, with a search for lower electronic states, 2 runs (54 to 65 atoms): 65 to 105 s each on 16 vCPUs (AMD EPYC, Intel Xeon).", "optB88-vdW single point on a slab, with a search for lower electronic states, 2 runs (54 to 65 atoms): 39 to 50 s each on 16 vCPUs (Intel Xeon).", "RPBE single point on a slab, with a search for lower electronic states, 2 runs (54 to 65 atoms): 16 to 19 s each on 16 vCPUs (AMD EPYC).", "rev-vdW-DF2 force constants of an adsorbate by finite differences in the DFT code, 2 runs (65 atoms): 376 to 392 s each on 16 vCPUs (AMD EPYC, Intel Xeon)."]}